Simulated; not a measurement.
{"step": "CHOH* → HCO* + H*", "face": "Ni(111)", "about": "Part of a network of reactions for the thermal atomic layer deposition of Ni on itself. The slab was cut from the crystal at rev-vdW-DF2's lattice (a = 3.497 Å), and is 6.1 Å thick, with its lowest 50% of atoms held. It's a magnet in rev-vdW-DF2, with up to 0.7 μB on an atom, and the learned potentials that proposed its structures take no spin. In rev-vdW-DF2's tests of this slab with Cl, CO and an adatom, a finer k-mesh than the energies' moved an energy of adsorption by up to 0.01 eV (0.8%), a wider cell (where the site was the same) by 0.007 eV (0.4%), and more held layers by 0.01 eV (0.6%), where the percentages are of those energies' mean size. r²SCAN+rVV10 makes the clean slab a stronger magnet than rev-vdW-DF2 does (0.81 μB an atom against 0.65), and can stand apart on it: counted from CH₄ and H₂, it puts a C atom 0.48 eV higher, against at most 0.13 on the pure metals without spin.", "method": "Plane-wave PAW DFT in our DFT code. rev-vdW-DF2 made the structures and vibrations, from starts that learned potentials proposed, and r²SCAN+rVV10, optB88-vdW and RPBE are single points on those structures. optB88-vdW is close kin to rev-vdW-DF2, so their agreement shows little, and RPBE has no dispersion, so it binds large fragments too weakly. A star marks what is adsorbed. Each fragment is alone in its cell on a clean face, where a film that grows is crowded and rough. Energies are electronic, with no zero-point energy unless they say so. The slab is Ni64, with its lowest 32 atoms held, in a cell of 0.85 nm² by 22.5 Å, with a dipole correction. Its k-mesh is 2×2 shifted for structures and 3×3 shifted for energies, which are extrapolated from a Gaussian smearing of 0.2 eV. Each energy had a search for lower electronic states. rev-vdW-DF2's also tested for a magnet, and the other methods have spin only where it found one. Wavenumbers are with the slab held still, so by the reduced mass the stretch of a bond to one of its atoms is too low, by up to about half where that atom is much the lighter. Reactants and products are each at their lowest found, and apart, from runs that aren't among those timed here. Atoms count as bonded within 1.22 times the sum of their covalent radii plus 0.1 Å, and hollows of different stacking aren't told apart.", "search": "The learned potential PET-MAD began 18 scans and 40 guesses with the bonds half made, and refined the lowest, which it also tried at 24 other places. Another learned potential climbed from 32 copies of the lowest tops. DFT tried 4 of the lowest paths, and a lower one may exist. Moves between sites and conformers are taken to be faster than the step. One calculator jumped between all these structures, which is the likely cause of any warning on its trajectory's energy.", "known_errors": ["Against 15 barriers of small molecules on Ru, Rh, Ir and NiAl, derived from measurements (three are those of functionals that match molecular beams, one of them RPBE), the mean absolute error was 0.41 eV (46% of the mean size) in rev-vdW-DF2, 0.50 (55%) in r²SCAN+rVV10, 0.35 (39%) in optB88-vdW and 0.16 (18%) in RPBE. On average rev-vdW-DF2 put the 7 from the gas 0.56 eV (77%) too low, the 5 splittings on the surface 0.29 eV (31%) too low and the 3 recombinations 0.28 eV (22%) too high. In rev-vdW-DF2, 29 differences between them of over 0.2 eV (0.87 on average) were 58% off, and 86% had the right sign. So rev-vdW-DF2 missed our pass mark (0.2 eV and 25%, with differences under 50% off and 85% right in sign). RPBE met it. Trends between faces are barely tested. No measured case had a halogen, a precursor or a large ligand, or was on Mo or a silicide.", "A random 162 steps were searched again on PET-MAD alone, about three times as hard and from another seed. In rev-vdW-DF2 its top was over 0.1 eV lower (about 14% of a typical barrier) in 24, and that much higher in 11. Only 10 of the lower ones were converged saddles that lead to the products, and those were at most 0.5 eV lower.", "As a test of the program alone, VASP made r²SCAN+rVV10 single points on the same structures for 1099 steps of smaller fragments without spin. Its barriers differed from our DFT code's by a mean 0.004 eV (0.6% of their mean size), and by at most 0.03."], "outcome": "The top is a saddle that was converged on DFT's forces, with a negative curvature along its mode. DFT relaxations from its two sides gave the structures before and after it. Those could stop at 0.05 eV/Å, so either may be a shelf and no true minimum.", "top_above_the_reactants_eV": {"rev-vdW-DF2": 0.73, "r²SCAN+rVV10": 0.84, "optB88-vdW": 0.71, "RPBE": 0.79, "range": "0.13 eV, 17% of their mean size (0.13 eV without RPBE)"}, "reaction_energy_eV": {"rev-vdW-DF2": -0.49, "r²SCAN+rVV10": -0.54, "optB88-vdW": -0.54, "RPBE": -0.39, "range": "0.15 eV, 31% of their mean size (0.05 eV without RPBE)", "signs": "agree"}, "rates": {"about": "By transition-state theory, at kT/h over the highest in free energy of the top and the two sides, with no tunnelling, diffusion or count of equivalent paths. Where two fragments meet, a constant is per site, and is to be multiplied by both coverages. The adsorbate's atoms vibrate harmonically on a rigid slab, with imaginary modes and those under 50 cm⁻¹ raised to that, which understates the entropy of what is loosely bound.", "°C": [200, 300, 400], "forward": {"rev-vdW-DF2_zero_point_change_to_the_top_eV": -0.19, "rev-vdW-DF2_prefactor_over_the_top_at_300_°C_per_s": "1.4e+13", "log10_rate_constant_per_s": {"rev-vdW-DF2": [7.2, 8.3, 9.1], "r²SCAN+rVV10": [6.1, 7.4, 8.3], "optB88-vdW": [7.5, 8.5, 9.3], "RPBE": [6.7, 7.9, 8.7], "range": [1.4, 1.1, 1.0], "range_without_RPBE": [1.4, 1.1, 1.0]}}, "backward": {"rev-vdW-DF2_zero_point_change_to_the_top_eV": -0.09, "rev-vdW-DF2_prefactor_over_the_top_at_300_°C_per_s": "3.2e+13", "log10_rate_constant_per_s": {"rev-vdW-DF2": [1.4, 3.6, 5.1], "r²SCAN+rVV10": [-0.3, 2.2, 4.0], "optB88-vdW": [1.0, 3.3, 4.9], "RPBE": [1.8, 3.9, 5.4], "range": [2.1, 1.7, 1.4], "range_without_RPBE": [1.7, 1.4, 1.1]}}}, "in_rev-vdW-DF2": {"apart": {"CHOH*": "C to 3 Ni; H to 1 Ni", "HCO*": "C to 2 Ni; O to 1 Ni", "H*": "H to 3 Ni"}, "along_the_path": {"before": {"eV_against_the_top_on_the_structures_mesh": -0.65, "parting_O3–H4_Å": 0.99, "bonded": "C to 2 Ni"}, "top": {"eV_against_the_top_on_the_structures_mesh": 0.0, "parting_O3–H4_Å": 1.38, "bonded": "C to 2 Ni; H to 2 Ni"}, "after": {"eV_against_the_top_on_the_structures_mesh": -1.03, "parting_O3–H4_Å": 2.47, "bonded": "C to 2 Ni; O to 1 Ni; H to 3 Ni"}}, "at_the_top": {"bonds_to_the_slab_Å": {"C1–Ni(s)": [1.92, 1.98], "H4–Ni(s)": [1.74, 1.81]}, "own_bonds_Å": {"C1–H2": 1.11, "C1–O3": 1.31}, "bader_charge_e": -0.33, "bader_charges_e": {"C1": 0.4, "H2": 0.08, "O3": -0.95, "H4": 0.14}, "work_function_eV": {"clean": 5.33, "with_it": 5.3}, "d_band_centre_of_the_bonded_atoms_when_clean_eV": -1.46, "moment_of_the_cell_μB": {"clean": 41.45, "with_it": 39.99}, "largest_move_of_a_slab_atom_Å": 0.13, "wavenumbers_cm-1": "1316i 78 130 241 284 432 549 670 1100 1185 1231 2829", "structure_Å": "C1 0.00 0.00 1.58; H2 0.40 0.75 2.30; O3 -0.35 -1.10 2.18; H4 -1.07 -1.84 1.26; Ni(s) 1.29 0.33 0.12; Ni(s) -1.13 0.42 0.08; Ni(s) -2.38 -1.80 0.02; Ni(s) 0.11 -1.84 0.00"}}, "run_times": ["a search for a fragment's poses with the learned potential PET-MAD (68 atoms): 195 s on 16 vCPUs (Intel Xeon).", "a search for a step's saddles with the learned potential PET-MAD (68 atoms): 639 s on 16 vCPUs (AMD EPYC).", "rev-vdW-DF2 search for a saddle and its ends in our DFT code, with the learned potential PET-MAD choosing the steps, 2 runs (68 atoms): 574 to 2,044 s each on 16 vCPUs (AMD EPYC, Intel Xeon).", "rev-vdW-DF2 relaxation of a slab in our DFT code (64 atoms): 78 s on 16 vCPUs (AMD EPYC).", "rev-vdW-DF2 single point on a slab in our DFT code, with a search for lower electronic states, 3 runs (64 to 68 atoms): 145 to 266 s each on 16 vCPUs (AMD EPYC, Intel Xeon).", "r²SCAN+rVV10 single point on a slab in our DFT code, with a search for lower electronic states, 2 runs (64 to 68 atoms): 550 to 587 s each on 16 vCPUs (Intel Xeon).", "optB88-vdW single point on a slab in our DFT code, with a search for lower electronic states, 2 runs (64 to 68 atoms): 158 to 230 s each on 16 vCPUs (AMD EPYC).", "RPBE single point on a slab in our DFT code, with a search for lower electronic states, 2 runs (64 to 68 atoms): 179 to 316 s each on 16 vCPUs (Intel Xeon).", "searches for saddles and their ends with a learned potential, and not DFT (68 atoms): 13 s on one shared H100.", "rev-vdW-DF2 force constants of an adsorbate by finite differences in our DFT code (68 atoms): 524 s on 16 vCPUs (AMD EPYC)."]}